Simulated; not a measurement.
{"formula": "Hf2Au3", "space_group": "I4/mmm", "property": "orbital make-up of the electronic states", "method": {"name": "r²SCAN, with Löwdin's projections of the states", "program": "our DFT code", "known_error": "In our tests on 61 crystals, our DFT code and VASP agreed within 0.05 eV on a centre and 1 point on a share nine times in ten, but another choice of orbitals often changes a share by 10 to 60% of itself, and typically moves a centre by 0.1 eV, or by 0.3 for an early metal's d and 0.7 for a metal's p."}, "notes": ["Our DFT code projects the states on free atoms' orbitals, made orthogonal by Löwdin's method, and our own script averages over energy, so counts and shares are approximate.", "A shell's centre is the mean energy of the middle 80% of its filled states, over all its element's atoms, and its marks are the means around their 10% and 90% points. Its count includes its share of the bonds, so a formally empty shell has one too.", "Energies are from the Fermi level, and states are counted down to −12 eV, or −17 for Hf 5d. A shell may have gaps between its marks, so its centre is a mean and needn't be a level. Weight in a distant band can pull a mark far out, and the centre too.", "Densities of states are of both spins, and are converged to about 5%, except beside narrow peaks and in dips. Those at the Fermi level are averaged over about 0.1 eV, so beside a steep edge they take in its tail.", "The rest of the states lies in shells that aren't named, such as most elements' outer s, or in no orbital, as between the atoms. Most metals' empty p shells aren't projected on, so their neighbours' counts and shares take in part of that weight.", "These states are calculated without spin–orbit coupling, which would split Au 5d and Hf 5d."], "values": {"filled_shells": {"Hf 5d": {"electrons_per_atom": 3.1, "centre_eV": -2.98, "lower_mark_eV": -6.7, "upper_mark_eV": -0.3}, "Au 5d": {"electrons_per_atom": 9.5, "centre_eV": -5.49, "lower_mark_eV": -6.9, "upper_mark_eV": -4.0}}, "states_at_the_fermi_level_per_eV_per_atom": 0.66, "mean_states_per_eV_per_atom_in_ranges_from_the_fermi_level": {"−1.5 to 0 eV": 0.49, "−0.3 to 0 eV": 0.7, "0 to 0.3 eV": 0.53, "0 to 1.5 eV": 0.68}, "shares_at_the_fermi_level_percent": {"Hf 5d": 77, "Au 5d": 11, "the rest": 12}, "states_at_the_fermi_level_per_eV_per_atom_of_its_element": {"Hf 5d": 1.26, "Au 5d": 0.12}}, "structure": {"cell": {"a": 3.498, "c": 15.388}, "sites": [["Hf", "4e", 0, 0, 0.3931], ["Au", "2a", 0, 0, 0], ["Au", "4e", 0, 0, 0.1995]], "relaxed_in": "r²SCAN", "starting_structure": "a calculated one from the Alexandria database"}, "ground_state": {"method": "r²SCAN", "program": "our DFT code", "energy_above_hull_meV_per_atom": 63, "magnetic_order": "none"}, "notes_on_the_results": {"notes": ["Within 1.5 eV of the Fermi level the density of states, per eV and atom and averaged over about 0.1 eV, is highest (0.98) at the upper end of that range. Within 1.5 eV of the Fermi level it is lowest (0.38) at the lower end of that range."]}, "run_times": {"this_property": ["Our DFT code, r²SCAN single point with density of states (5 atoms, 10×10×10 k-mesh, 19×19×19 k-mesh for the density of states): 23 s on 16 vCPUs (Intel Xeon)."]}}